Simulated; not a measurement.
{"material": "amorphous SiO₂/largely crystalline HfO₂ with an oxide layer of 50% La and 50% Lu, at 3.6×10¹⁴ cations/cm²", "family": "thinner and thicker dipole layers between amorphous silica and largely crystalline hafnia", "design": {"dopant": "Lu", "codopant": "La", "share": 50, "cations": 4}, "added_cations_1e14_per_cm2": {"La": 1.81, "Lu": 1.81}, "method": "Learned potentials made this structure. NEP89 quenched the two films, and PET-MAD relaxed them, and then, with every mass set to 25 u, melted the middle of the stack at 5000 K, held it at 3200 K for 4.5 ps, cooled it to 1400 K in 9 ps and then to 100 K, and relaxed it. r²SCAN at 500 eV (PAW, Γ point, dipole correction) then relaxed it for up to 12 steps, towards 0.12 eV/Å. Atoms tagged 0 stayed where the potentials put them, and those tagged 2 moved as one body. The undoped stacks' and crystalline oxides' values were calculated beforehand in the DFT code, with the same PAW files. A threshold shift is the vacuum step of a blank, which is the same stack with a layer of HfO₂, less this stack's. The blank's layer has as many cations as this one. What HSE06 adds to the blank is taken from a blank with eight. No cell was tested for whether bonds still join the silica to the hafnia.", "check_against_measurements": "At this dose the method failed its check. With La, Al and Y, mean shifts from the blank were 0.165 V off, where predicting no shift gives 0.166, though the three came out in the measured order. From the stack with no layer, which wasn't the check's zero, they were 0.05 V off. The measured values were interpolated or scaled from other doses, and the other elements and quantities are unchecked at this one. Measured with La alone, in other stacks: −55 mV for each 10¹⁴/cm² (Suarez-Segovia et al., IEEE Electron Device Letters), and −0.35 V from a cap of unknown dose (Sato et al., VLSI Symposium 2008). No measured shift was compared for Lu.", "limits": "There is no silicon channel, gate metal or fixed charge, and the layer was put at the interface by hand. The potentials have no explicit long-range electrostatics. PET-MAD's energies favour large dipoles more than r²SCAN's do, so it probably exaggerates differences between layers. The slab's free faces can set its gap. The melt's height is fixed by an assumed volume for each oxide, which the added thickness mostly repeats.", "note": "This is one small glass. Its step scatters from glass to glass by 0.6 to 1.2 V, depending on the layer, so only the mean of many is a prediction. A state's shares are as the DFT code divides it among the atoms, and another division would give other shares.", "zero_of_the_shifts": "The blank only adds HfO₂ to HfO₂, which should shift nothing, yet its vacuum step lies 0.21 ± 0.05 V from that of the stack with no layer, for an unknown cause. So the zero of these shifts is unsure by about that much, and those from the blank were mostly more negative than the measured ones.", "threshold_shift_of_all_cells_V": {"mean": -0.319, "standard_error": 0.07, "cells": 128, "mean_from_the_stack_with_no_layer": -0.106}, "r2SCAN": {"vacuum_step_hafnia_less_silica_eV": -0.79, "slab_gap_eV": 4.601, "highest_filled_state_shares": {"Si": 0.0, "O": 0.95, "Hf": 0.05, "La": 0.0, "Lu": 0.0}, "lowest_empty_state_shares": {"Si": 0.0, "O": 0.4, "Hf": 0.59, "La": 0.0, "Lu": 0.0}, "threshold_shift_V": -1.034, "largest_force_left_eV_per_angstrom": 0.107, "dopants": {"La": {"effective_coordination_number": 5.58, "oxygen_bond_angstrom": 2.45, "share_of_its_oxygens_on_Si": 0.7, "share_of_its_oxygens_on_Hf": 0.4}, "Lu": {"effective_coordination_number": 4.28, "oxygen_bond_angstrom": 2.184, "share_of_its_oxygens_on_Si": 1.0, "share_of_its_oxygens_on_Hf": 0.2}}, "Si_O_Si_bridges": 42, "oxygens_on_one_Si": 12, "O_O_bonds": 0}, "structure_from_the_learned_potentials": {"cell_angstrom": [10.5, 10.5, 28.0], "elements": "Si O Si O O O O O O Si O O Si O O O Si O O O Si O O O Si O O O O O Si O Si Si Si Si Si Si O O O O O Si Si O O O Si O O Si O Si Si O O Si O Si O O O O Si O O O O O Si O O Hf O O O O O O O O Hf Hf O Hf O O Hf O O O O O O O O O Hf Hf Hf Hf Hf Hf Hf O Hf O O O O O Hf Hf Hf Hf O O O Hf O O O Hf O O O Hf O O O O O Hf Hf O O O O Hf O Hf O O La Lu O La O O Lu O O O", "tags": "0010100110000100011111110000010100001110001101101101011001100100011011102112212211121121212121122212121112211112112122112222112222121221121212211111111111", "positions_angstrom": [[4.132, 8.754, 5.992], [2.688, 8.373, 5.29], [0.864, 4.391, 13.492], [7.721, 10.191, 6.353], [7.574, 6.919, 12.775], [3.812, 10.216, 6.6], [1.936, 1.716, 6.11], [4.045, 2.59, 10.332], [3.986, 9.065, 12.447], [5.612, 3.394, 6.704], [0.353, 2.418, 8.2], [10.269, 0.332, 6.706], [8.254, 7.881, 8.528], [9.58, 2.955, 10.356], [8.756, 3.938, 7.962], [3.432, 5.638, 8.41], [9.342, 2.672, 8.794], [1.524, 2.214, 10.759], [1.827, 7.57, 12.112], [6.938, 2.557, 10.408], [3.442, 7.656, 11.796], [5.599, 4.314, 11.141], [7.321, 2.039, 15.069], [1.277, 4.993, 12.004], [0.407, 1.832, 6.662], [3.043, 1.366, 8.38], [9.001, 9.326, 8.51], [4.945, 4.82, 6.281], [0.233, 7.231, 5.612], [1.237, 6.33, 9.83], [9.237, 6.753, 6.05], [3.474, 7.643, 10.129], [8.638, 3.799, 6.336], [2.546, 6.866, 9.035], [3.883, 5.871, 6.855], [1.753, 7.31, 6.138], [0.906, 6.448, 11.405], [6.808, 3.477, 14.45], [2.96, 0.14, 10.751], [9.83, 2.774, 5.835], [2.514, 5.866, 5.96], [5.71, 3.415, 8.308], [9.752, 0.936, 11.999], [0.847, 10.045, 14.507], [7.04, 8.724, 6.134], [7.583, 3.325, 12.948], [2.247, 3.894, 14.109], [8.46, 1.379, 8.316], [5.5, 3.186, 9.89], [9.77, 9.793, 14.145], [4.424, 7.41, 6.88], [8.309, 6.604, 11.391], [5.634, 8.903, 5.33], [7.199, 3.821, 11.46], [0.024, 2.214, 11.47], [9.16, 6.843, 7.673], [8.917, 5.226, 5.622], [2.808, 1.537, 9.978], [7.934, 7.43, 10.036], [3.354, 1.25, 6.811], [6.888, 8.104, 7.656], [9.887, 6.886, 11.704], [7.098, 3.296, 6.039], [4.581, 2.198, 6.3], [8.854, 0.055, 7.466], [1.817, 10.303, 13.239], [3.9, 1.359, 12.876], [1.863, 7.658, 7.757], [8.122, 5.035, 10.988], [4.205, 6.454, 12.521], [3.195, 0.011, 12.396], [8.114, 7.74, 5.387], [9.209, 1.522, 22.656], [6.861, 1.553, 17.272], [5.724, 3.285, 17.016], [6.4, 1.52, 22.706], [9.21, 5.025, 22.653], [8.113, 8.51, 19.0], [1.47, 3.271, 20.894], [3.965, 8.521, 22.657], [5.364, 8.52, 18.67], [0.465, 6.656, 16.993], [1.775, 8.324, 17.244], [0.004, 10.269, 22.282], [0.724, 0.966, 15.367], [4.313, 3.258, 18.564], [3.96, 1.527, 22.652], [8.166, 5.086, 19.029], [7.838, 1.522, 21.183], [5.392, 1.508, 18.777], [4.001, 6.77, 20.697], [2.677, 10.269, 17.113], [9.216, 8.523, 22.656], [7.263, 4.862, 15.21], [7.096, 8.242, 15.191], [3.957, 5.025, 22.657], [6.399, 5.02, 22.707], [3.995, 3.278, 20.697], [6.941, 4.984, 17.348], [5.254, 6.771, 22.282], [6.849, 8.587, 17.155], [2.589, 5.022, 21.181], [9.586, 3.246, 18.578], [9.551, 6.774, 18.564], [4.35, 6.747, 18.56], [6.72, 3.272, 20.893], [0.007, 6.771, 22.278], [2.952, 3.297, 17.043], [5.295, 3.863, 14.05], [8.1, 1.491, 19.042], [0.46, 3.363, 17.005], [9.246, 3.27, 20.699], [1.633, 4.99, 17.425], [1.69, 1.672, 17.155], [7.837, 5.022, 21.182], [4.227, 10.284, 18.519], [9.249, 10.27, 20.698], [1.151, 5.022, 22.704], [5.717, 6.692, 16.906], [9.34, 10.26, 18.63], [1.15, 1.52, 22.71], [6.406, 8.523, 22.708], [6.724, 10.27, 20.89], [5.25, 3.272, 22.28], [8.215, 10.312, 16.996], [5.654, 10.324, 16.954], [6.725, 6.773, 20.896], [5.257, 10.27, 22.281], [1.473, 10.272, 20.894], [4.0, 10.268, 20.699], [0.14, 1.331, 18.434], [9.25, 6.773, 20.696], [8.212, 3.262, 17.215], [2.592, 8.523, 21.182], [2.586, 1.522, 21.183], [2.85, 1.563, 18.986], [2.873, 5.013, 19.035], [1.476, 6.773, 20.888], [8.304, 6.773, 17.02], [0.0, 3.27, 22.283], [0.186, 5.02, 18.88], [7.842, 8.522, 21.184], [1.157, 8.52, 22.705], [2.875, 8.461, 19.018], [9.318, 7.36, 14.743], [9.239, 1.368, 14.01], [2.999, 6.682, 17.016], [5.722, 6.641, 14.284], [10.444, 5.388, 14.314], [5.433, 5.016, 18.82], [3.772, 3.444, 12.756], [1.225, 8.714, 15.336], [0.137, 8.706, 18.395], [0.029, 3.027, 12.95]]}, "structure_after_r2SCAN": {"cell_angstrom": [10.5, 10.5, 28.0], "elements": "Si O Si O O O O O O Si O O Si O O O Si O O O Si O O O Si O O O O O Si O Si Si Si Si Si Si O O O O O Si Si O O O Si O O Si O Si Si O O Si O Si O O O O Si O O O O O Si O O Hf O O O O O O O O Hf Hf O Hf O O Hf O O O O O O O O O Hf Hf Hf Hf Hf Hf Hf O Hf O O O O O Hf Hf Hf Hf O O O Hf O O O Hf O O O Hf O O O O O Hf Hf O O O O Hf O Hf O O La Lu O La O O Lu O O O", "tags": "0010100110000100011111110000010100001110001101101101011001100100011011102112212211121121212121122212121112211112112122112222112222121221121212211111111111", "positions_angstrom": [[4.132, 8.754, 5.992], [2.688, 8.373, 5.29], [1.059, 4.153, 13.368], [7.721, 10.191, 6.353], [7.594, 6.664, 12.605], [3.812, 10.216, 6.6], [1.936, 1.716, 6.11], [4.026, 2.638, 10.334], [4.132, 8.917, 12.394], [5.612, 3.394, 6.704], [0.353, 2.418, 8.2], [10.269, 0.332, 6.706], [8.254, 7.881, 8.528], [9.58, 2.794, 10.392], [8.756, 3.938, 7.962], [3.432, 5.638, 8.41], [9.342, 2.672, 8.794], [1.504, 1.916, 10.705], [1.882, 7.377, 12.134], [6.934, 2.453, 10.326], [3.496, 7.526, 11.794], [5.72, 4.289, 11.071], [7.699, 2.038, 14.82], [1.34, 4.78, 11.859], [0.407, 1.832, 6.662], [3.043, 1.366, 8.38], [9.001, 9.326, 8.51], [4.945, 4.82, 6.281], [0.233, 7.231, 5.612], [1.238, 6.288, 9.788], [9.237, 6.753, 6.05], [3.478, 7.612, 10.132], [8.638, 3.799, 6.336], [2.546, 6.866, 9.035], [3.883, 5.871, 6.855], [1.753, 7.31, 6.138], [0.974, 6.271, 11.371], [7.18, 3.5, 14.252], [3.343, 0.098, 10.626], [9.83, 2.774, 5.835], [2.514, 5.866, 5.96], [5.71, 3.415, 8.308], [9.761, 0.724, 12.041], [1.369, 9.866, 14.282], [7.04, 8.724, 6.134], [7.834, 3.417, 12.728], [2.487, 3.73, 13.949], [8.46, 1.379, 8.316], [5.506, 3.151, 9.869], [10.313, 9.416, 14.095], [4.424, 7.41, 6.88], [8.368, 6.456, 11.236], [5.634, 8.903, 5.33], [7.344, 3.763, 11.264], [0.038, 1.981, 11.472], [9.16, 6.843, 7.673], [8.917, 5.226, 5.622], [2.878, 1.475, 9.969], [7.978, 7.459, 10.036], [3.354, 1.25, 6.811], [6.888, 8.104, 7.656], [9.936, 6.682, 11.676], [7.098, 3.296, 6.039], [4.581, 2.198, 6.3], [8.854, 0.055, 7.466], [2.027, 10.357, 12.891], [4.273, 1.227, 12.812], [1.863, 7.658, 7.757], [8.192, 4.964, 10.618], [4.283, 6.313, 12.469], [3.518, -0.064, 12.256], [8.114, 7.74, 5.387], [9.838, 1.523, 22.284], [7.419, 1.572, 16.977], [6.304, 3.31, 16.711], [7.029, 1.521, 22.334], [9.839, 5.025, 22.282], [8.722, 8.555, 18.611], [2.099, 3.272, 20.523], [4.594, 8.522, 22.285], [5.956, 8.522, 18.337], [1.089, 6.661, 16.646], [2.401, 8.295, 16.863], [0.633, 10.27, 21.911], [1.168, 0.739, 15.211], [4.883, 3.269, 18.212], [4.589, 1.528, 22.28], [8.802, 5.097, 18.676], [8.467, 1.522, 20.812], [5.971, 1.522, 18.458], [4.63, 6.771, 20.326], [3.305, 10.273, 16.798], [9.845, 8.524, 22.285], [7.688, 4.901, 14.943], [7.43, 8.234, 14.875], [4.586, 5.025, 22.286], [7.028, 5.021, 22.336], [4.624, 3.279, 20.326], [7.526, 4.986, 17.069], [5.883, 6.772, 21.911], [7.404, 8.583, 16.833], [3.218, 5.023, 20.81], [10.196, 3.247, 18.212], [10.177, 6.792, 18.181], [4.926, 6.732, 18.22], [7.349, 3.272, 20.522], [0.636, 6.772, 21.907], [3.545, 3.262, 16.676], [5.619, 3.839, 13.993], [8.697, 1.481, 18.679], [1.054, 3.32, 16.653], [9.875, 3.271, 20.328], [2.216, 4.962, 17.023], [2.286, 1.628, 16.839], [8.466, 5.022, 20.811], [4.83, 10.287, 18.177], [9.878, 10.271, 20.327], [1.78, 5.023, 22.333], [6.307, 6.689, 16.651], [9.94, 10.279, 18.233], [1.779, 1.521, 22.338], [7.036, 8.524, 22.337], [7.353, 10.271, 20.519], [5.879, 3.272, 21.909], [8.851, 10.419, 16.526], [6.266, 10.335, 16.648], [7.354, 6.774, 20.525], [5.886, 10.27, 21.91], [2.102, 10.273, 20.523], [4.629, 10.269, 20.328], [0.748, 1.334, 18.134], [9.879, 6.774, 20.325], [8.806, 3.27, 16.861], [3.222, 8.523, 20.811], [3.215, 1.523, 20.812], [3.444, 1.573, 18.64], [3.468, 5.018, 18.646], [2.105, 6.774, 20.517], [8.869, 6.791, 16.681], [0.629, 3.271, 21.911], [0.795, 5.017, 18.488], [8.471, 8.522, 20.812], [1.786, 8.521, 22.334], [3.476, 8.419, 18.645], [9.502, 7.108, 14.324], [9.559, 0.97, 14.135], [3.64, 6.647, 16.595], [5.85, 6.611, 14.194], [10.701, 5.16, 14.227], [6.034, 5.013, 18.526], [4.103, 3.333, 12.717], [2.202, 8.669, 14.923], [0.731, 8.741, 17.959], [0.212, 2.776, 12.935]]}, "run_times": ["melt and quench of 2 cells with the learned potential PET-MAD, 64 runs (154 atoms): 2,233 to 4,545 s each on 4 vCPUs (AMD EPYC, Intel Xeon).", "r²SCAN relaxation, 128 runs (154 atoms): 103 to 852 s each on 16 vCPUs (AMD EPYC, Intel Xeon).", "HSE06 single point, 4 runs (154 atoms): 422 to 694 s each on 16 vCPUs (AMD EPYC)."]}